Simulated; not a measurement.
{"formula": "Mn2Ni5Zn2", "space_group": "C2/m", "property": "electric field gradients and quadrupole couplings", "method": {"name": "r²SCAN", "program": "our DFT code", "known_error": "In our tests on 74 crystals, none a known magnet or with a U, 83 quadrupole couplings lay typically 10% from the measured ones, but small ones can be far off, and in four salts with nearly degenerate d orbitals Fe's Mössbauer splittings were mostly 1.6 to 3 times too large."}, "notes": ["The gradients are for atoms at rest. Vzz is the tensor's principal value of largest size. A coupling is the size of eQVzz/h, for the isotope's tabulated quadrupole moment Q (Stone, IAEA, INDC(NDS)-0833, 2021). A site's number counts its element's sites in the structure's order.", "The gradients are those of the magnetic state, whose order, uneven filling of the orbitals or slight distortion can give a site a gradient or an asymmetry that the structure's symmetry forbids. Where it makes a site's atoms differ, the largest is given. An NQR line leaves out the hyperfine field of that order, which would split it.", "The remaining notes are on the crystal's structure and ground state.", "r²SCAN can give a metal moments that are too large, or that the real one lacks, and can choose the wrong order."], "caution": "Some of these results are doubtful; see the notes after them.", "structure": {"cell": {"a": 12.153, "b": 2.913, "c": 6.432, "beta": 111.24}, "sites": [["Mn", "4i", 0.4393, 0, 0.6589], ["Ni", "2a", 0, 0, 0], ["Ni", "4i", 0.1094, 0, 0.6761], ["Ni", "4i", 0.2248, 0, 0.3376], ["Zn", "4i", 0.3348, 0, 0.9906]], "relaxed_in": "r²SCAN", "starting_structure": "a calculated one from the Alexandria database"}, "values": {"sites": {"Mn": {"Vzz_1e21_V_per_m2": 1.08, "asymmetry": 0.68, "Vzz_axis": "at 84° to its shortest bond (to Ni)", "isotope": "55Mn", "quadrupole_coupling_size_MHz": 8.65, "highest_NQR_line_MHz": 2.41}, "Ni1": {"Vzz_1e21_V_per_m2": -1.97, "asymmetry": 0.64, "isotope": "61Ni", "quadrupole_coupling_size_MHz": 7.71, "highest_NQR_line_MHz": 4.11}, "Ni2": {"Vzz_1e21_V_per_m2": -2.34, "asymmetry": 0.22, "isotope": "61Ni", "quadrupole_coupling_size_MHz": 9.18, "highest_NQR_line_MHz": 4.63}, "Ni3": {"Vzz_1e21_V_per_m2": -2.02, "asymmetry": 0.78, "isotope": "61Ni", "quadrupole_coupling_size_MHz": 7.9, "highest_NQR_line_MHz": 4.33}, "Zn": {"Vzz_1e21_V_per_m2": -2.51, "asymmetry": 0.23, "isotope": "67Zn", "quadrupole_coupling_size_MHz": 7.4, "highest_NQR_line_MHz": 2.2}}}, "ground_state": {"method": "r²SCAN", "program": "our DFT code", "energy_above_hull_meV_per_atom": 89, "magnetic_order": "antiferromagnetic"}, "notes_on_the_results": {"notes": ["By Löwdin's projections, Mn's d orbitals hold 5.67 electrons, and dxy + dx²−y² − (dxz + dyz)/2 − dz² is +0.03, with z along the axis of Vzz. These counts move charge from anions to cations, so they compare only between sites with like neighbours, and to about 0.03 electron. A positive imbalance makes Vzz more positive, but uneven p orbitals, which aren't counted, often outweigh it.", "The gradient at Ni1, Ni2 and Ni3 is less sure than the known error says. In our repeats of gradients over 0.3 × 10²¹ V/m² that passed our other checks, our DFT code's and VASP's sizes differed by over a quarter at 17 of 48 sites of Ni and 12 of 44 of Ir, against 4% of all others.", "At Ni1, Ni2, Ni3 and Zn, a coarser mesh of k-points may change the gradient by up to a quarter, or by 0.04 × 10²¹ V/m² where it is small."]}, "run_times": {"this_property": ["Our DFT code, r²SCAN single point with electric field gradients, 2 runs (18 atoms, spin-polarised): 1.7 min (432 k-points) and 3.4 min (880 k-points) on 16 vCPUs (Intel Xeon).", "Our DFT code, r²SCAN single point (18 atoms, 432 k-points, spin-polarised): 59 s on 16 vCPUs (AMD EPYC).", "Together these used 97 vCPU-minutes."]}}